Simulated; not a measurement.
{"formula": "Y3Ir2Cu2Si4", "space_group": "Immm", "property": "electric field gradients and quadrupole couplings", "method": {"name": "r²SCAN", "program": "dft", "known_error": "These runs use's own PAW data, which differ from the ground state's."}, "notes": ["The gradients are for atoms at rest. Vzz is the tensor's principal value of largest size. A coupling is the size of eQVzz/h, for the isotope's tabulated quadrupole moment Q (Stone, IAEA, INDC(NDS)-0833, 2021). A site's number counts its element's sites in the structure's order.", "Spin–orbit coupling is left out, which can move the gradients at and beside Ir. In our tests it moved some heavy elements' by next to nothing, and Bi's in Bi₂Se₃ by over half."], "caution": "Some of these results are doubtful; see the notes after them.", "values": {"sites": {"Y1": {"Vzz_1e21_V_per_m2": 2.0, "asymmetry": 0.66}, "Y2": {"Vzz_1e21_V_per_m2": -1.8, "asymmetry": 0.32}, "Ir": {"Vzz_1e21_V_per_m2": 5.89, "asymmetry": 0.08, "Vzz_axis": "along c", "isotope": "191Ir", "quadrupole_coupling_size_MHz": 116, "highest_NQR_line_MHz": 58.1}, "Cu": {"Vzz_1e21_V_per_m2": 3.71, "asymmetry": 0.37, "isotope": "63Cu", "quadrupole_coupling_size_MHz": 19.7, "highest_NQR_line_MHz": 10.1}, "Si1": {"Vzz_1e21_V_per_m2": -2.0, "asymmetry": 0.84}, "Si2": {"Vzz_1e21_V_per_m2": -1.3, "asymmetry": 0.3}}}, "structure": {"cell": {"a": 4.038, "b": 4.058, "c": 23.638}, "sites": [["Y", "2a", 0, 0, 0], ["Y", "4j", 0.5, 0, 0.3539], ["Ir", "4i", 0, 0, 0.2498], ["Cu", "4j", 0.5, 0, 0.0964], ["Si", "4i", 0, 0, 0.4498], ["Si", "4j", 0.5, 0, 0.1949]], "relaxed_in": "r²SCAN", "starting_structure": "a guess, made by putting other elements into another crystal's structure, and relaxing or resizing it with learned potentials"}, "ground_state": {"method": "r²SCAN", "program": "dft", "energy_above_hull_meV_per_atom": 0, "magnetic_order": "none"}, "notes_on_the_results": {"notes": ["By Löwdin's projections in the DFT code, Ir's d orbitals hold 8.09 electrons, and dxy + dx²−y² − (dxz + dyz)/2 − dz² is −0.15, with z along the axis of Vzz. These counts move charge from anions to cations, so they compare only between sites with like neighbours, and to about 0.03 electron. A positive imbalance makes Vzz more positive, but uneven p orbitals, which aren't counted, often outweigh it.", "The gradient at Ir is less sure than the known error says.", "At Y1, Y2, Cu, Si1 and Si2, a coarser mesh of k-points may change the gradient by up to a quarter, or by 0.04 × 10²¹ V/m² where it is small.", "Where the asymmetry is near 1, Vzz's sign and axis say little."]}, "run_times": {"this_property": ["r²SCAN single point with electric field gradients (11 atoms, 960 k-points): 36 s on 4 vCPUs (Intel Xeon).", "r²SCAN single point with electric field gradients on a coarser k-mesh as a check (11 atoms, 560 k-points): 45 s on 4 vCPUs (Intel Xeon).", "r²SCAN single point (11 atoms, 560 k-points): 13 s on 16 vCPUs (AMD EPYC).", "Together these used 8.9 vCPU-minutes."]}}